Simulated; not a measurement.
{"formula": "PaBrCl3", "space_group": "C2/m", "property": "band gap", "method": {"name": "HSE06, without phonons or spin–orbit coupling", "program": "dft", "known_error": "We have no test on such magnets, and in our tests on four magnetic dioxides of actinides HSE06 missed the measured gap by 0.3 eV on average."}, "notes": ["HSE06's band edges were sought on its k-mesh, at points where the ground state's bands lie at or near their edges, and where its own levels pointed to a narrower gap. So a place that symmetry doesn't fix is usually taken from those bands, and is only rough.", "Spin–orbit coupling, which is left out, splits a partly filled f shell, and may change this gap markedly.", "Coordinates of k are in the reciprocal axes of the conventional cell.", "The remaining notes are on the crystal's structure and ground state.", "Few compounds of Pa have been made, so a missing competing phase is likelier than usual.", "A partly filled 5f shell has several states in r²SCAN, and a calculation can end in one that is up to 0.1 eV per atom above the lowest, with another gap and another ranking of the magnetic orders. An order of the 5f electrons can distort a crystal far more here than it really does: in our tests it strained a cubic one by 3.5%.", "r²SCAN puts the filled 5f levels of protactinium too high and the empty ones too low, so the real gap may be much wider than r²SCAN's, as it was by 1.5 to 2 eV in our tests of three dioxides.", "r²SCAN+rVV10 can choose the wrong magnetic order, or give one to a crystal that really has none."], "caution": "The crystal's structure or ground state is in some doubt; see the notes after the results.", "values": {"band_gap_eV": 3.04, "gap_type": "indirect, but nearly direct", "valence_top_at": "zone-boundary point k = (1, 0, −1)", "conduction_bottom_at": "near k = (0.54, 0, 0)", "least_direct_gap_eV": 3.06, "least_direct_gap_at": "near k = (0.67, 0, 0)", "band_gap_with_spin_orbit_eV": null}, "structure": {"cell": {"a": 11.463, "b": 8.371, "c": 8.618, "beta": 138.49}, "sites": [["Pa", "4i", 0.1257, 0, 0.3695], ["Br", "4i", 0.2145, 0, 0.7757], ["Cl", "4i", 0.1954, 0, 0.1328], ["Cl", "8j", 0.0532, 0.312, 0.3184]], "relaxed_in": "r²SCAN+rVV10", "starting_structure": "a calculated one from the Open Quantum Materials Database"}, "ground_state": {"method": "r²SCAN+rVV10", "program": "dft", "energy_above_hull_meV_per_atom": 4, "band_gap_eV": 0.86, "band_gap_with_spin_orbit_eV": 0.71, "magnetic_order": "antiferromagnetic"}, "notes_on_the_results": {"notes": ["HSE06 with spin–orbit coupling isn't set up here for magnets. The change that the coupling makes in r²SCAN+rVV10 would leave a gap of 2.89 eV, but what it does to this partly filled shell there needn't hold in HSE06.", "The remaining notes are on the crystal's structure and ground state.", "The ground state's moments on protactinium are the spins alone, without the orbital moments that spin–orbit coupling brings. The real moments on protactinium, and their order, may be quite different, or they may vanish."]}, "run_times": {"this_property": ["HSE06 single point with band energies, 2 runs (10 atoms, 3×3×3 k-mesh, bands at 9 k-points, spin-polarised): 3.6 to 13 min each on 16 vCPUs.", "PBEsol+U single point, 2 runs (10 atoms, 12 k-points, spin-polarised): 12 to 14 s each on 4 vCPUs (Intel Xeon).", "PBEsol+U search for the lowest filling of the orbitals (10 atoms, 12 k-points, spin-polarised, light settings): 26 s on 4 vCPUs (Intel Xeon).", "Together these used 4.5 vCPU-hours."]}}